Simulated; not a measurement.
{"series": "Guests making the same hops into vacancies of amorphous TiSi, in which only the guest changes", "guest": "Pt", "host": "amorphous TiSi", "what": "One Pt atom on a site of Ti, hopping into a vacancy of that site's element beside it. A real glass needn't diffuse by vacancies, which can close up, above all when it's warm.", "method": "Plane-wave PAW DFT in our DFT code, in neutral cells at the host's own lattice, with a Gaussian smearing of 0.1 eV and no vibrational terms. r²SCAN relaxed the atoms to about 0.025 eV/Å, and ran climbing-image elastic bands to 0.06, at the one k-point (¼, ¼, ¼) and without the program's default test that a top has only one unstable direction. Its energies are single points with a search for lower electronic states, on a shifted 2×2×2 mesh, with a smooth cutoff centred on 570 eV, and are extrapolated to no smearing. PBEsol and RPBE have the same structures, scaled to the host's volume in that functional, with no relaxation or search of their own, so a very low barrier can come out negative. They start from r²SCAN's state, or for a foreign guest from V to Ni afresh, with a moment on it.", "search": "The learned potential PET-MAD-S 1.6 tried 24 random vacancies, each with up to three of its nearest like atoms. 23 stayed open at both ends of a hop with a barrier, and each took its easiest such hop. r²SCAN ran 12 of them for the host's own atom, and these are among those that it confirmed. So they aren't a fair sample of all its sites, and probably favour that atom over a guest. A guest starts from that atom's band. The potential also relaxed three bowed paths for it, and r²SCAN ran the lowest that went another way, if that was about as low. Other neighbours' hops, and the vacancy's way back round the guest, weren't tried.", "definitions": "The substitution energy is that of exchanging a host atom for the guest, with both elements as reservoirs. It and the binding count from any lower state to which the host relaxed once its atom was put back (host_settled_by_eV). A vacancy's formation energy is against its own element too. The binding is positive where the guest makes the vacancy cheaper to form. The barrier is the path's top over its start. The activation over the host's own atom is the guest's barrier, less that atom's on the same hop and less the binding. An element's reference is its crystal, relaxed in each functional: face-centred cubic Pt; hexagonal close-packed Ti. A rate is (kT/h) exp(−barrier/kT), with that prefactor assumed, for a guest that is already at the start. It ignores the hop back, and so is no rate of diffusion. Neighbours lie within 0.45 Å of the sum of the two covalent radii. Charges and volumes are Bader's, and are null where the program warned of unstable basins at or beside the guest, and for Be, whose charges proved erratic. Moments are Hirshfeld's, and in a host that is otherwise no magnet a small one on the cell alone may be an artefact. atoms_near lists those within 3.6 Å of the guest, by their x, y and z from it in Å. band is at the one k-point, and gives each image's distance of the guest from its start in Å, and its energy in eV. Of the other bands, an unfinished one was usually stopped as too high, so its top is no saddle, and one to no well ends under 0.05 eV below its top. band's_warnings are the program's own codes. estimated_change_at_a_relaxed_volume_eV comes from the pressures and the bulk modulus, and isn't included in any value.", "lab_check": "This sort of host hasn't been checked. In metallic glasses, changes between guests in the main method's mean activation over the host's own atom missed those in measured activation energies of diffusion by 105% of their size.", "known_errors": "Sites differ, and one guest's barriers in one host scatter by a median 60% of their mean. A missed path leaves a barrier too high. Twice as many bowed paths from another seed moved 48 barriers by a mean of 0.000 eV (0.0% of their mean size). Going from the one k-point to the mesh moved 1309 barriers of voids and vacancies by a mean of 0.05 eV (5% of their mean size), and a 3×3×3 mesh then moved 16 voids' barriers by a mean of 0.02 eV (1% of their mean size). VASP's r²SCAN, on the same structures, differed from 23 barriers by a mean of 0.005 eV (0.5% of their mean size). The test of a top's order left 13 voids' barriers unchanged, 12 of them in metallic glasses. Three more, in trial cells of nitrides, gave no comparison, as the repeat found a lower start. No larger cell was tried.", "the_host": {"cells": "3 periodic cells with no surface, chosen from four or five for a low energy and no strong Bragg peak, though so small a cell can be partly ordered or demixed. Learned potentials quenched them from the melt (NEP89, under 1 GPa, at about 2, 10 and 30 K/ps). The learned PET-MAD-S 1.6 annealed each briefly and kept whichever of 450 or more local disturbances, swaps of unlike atoms among them, lowered it, and r²SCAN relaxed it to about zero stress. Such a glass can still settle further, and a deposited film can be more porous, less pure or crystalline.", "atoms_in_a_cell": {"Si": 54, "Ti": 54}, "in_r²SCAN_without_spin": {"density_g_cm3": 4.21, "one_cell's_rough_bulk_modulus_GPa": 140, "states_at_the_Fermi_level_per_eV_and_atom": 0.58, "mean_Bader_charges_e": {"Si": -1.16, "Ti": 1.16}}}, "over_the_hops": {"on_Ti_sites": {"substitution_energy_eV": {"count": 4, "mean": {"PBEsol": 0.17, "RPBE": 0.09}, "r²SCAN's_range": [-0.35], "r²SCAN's_standard_error": 0.21, "methods'_agreement_beyond_0.05_eV": {"on_each_member's_sign": {"agree": 3, "disagree": 0, "too_close_to_tell": 1}, "on_each_pair's_order": {"agree": 6, "disagree": 0}}}, "binding_to_the_vacancy_eV": {"count": 4, "mean": {"r²SCAN": 0.09, "PBEsol": 0.11, "RPBE": 0.07}, "r²SCAN's_range": [-0.39, 0.57], "r²SCAN's_standard_error": 0.24, "methods'_agreement_beyond_0.05_eV": {"on_each_member's_sign": {"agree": 4, "disagree": 0}, "on_each_pair's_order": {"agree": 6, "disagree": 0}}}, "barrier_eV": {"count": 4, "mean": {"r²SCAN": 0.64, "PBEsol": 0.68, "RPBE": 0.55}, "r²SCAN's_range": [0.19, 1.25], "r²SCAN's_standard_error": 0.22, "methods'_agreement_beyond_0.05_eV": {"on_each_member's_sign": {"agree": 4, "disagree": 0}, "on_each_pair's_order": {"agree": 5, "disagree": 0, "too_close_to_tell": 1}}}, "activation_over_the_host's_own_atom_eV": {"count": 4, "mean": {"r²SCAN": -0.36, "PBEsol": -0.32, "RPBE": -0.34}, "r²SCAN's_range": [-0.69], "r²SCAN's_standard_error": 0.12, "methods'_agreement_beyond_0.05_eV": {"on_each_member's_sign": {"agree": 4, "disagree": 0}, "on_each_pair's_order": {"agree": 4, "disagree": 0, "too_close_to_tell": 2}}}}}, "hops": [{"hop": 1, "cell": 1, "between_sites_of": "Ti", "doubts": ["Some of these results are doubtful; see the notes after them."], "barrier_eV": {"r²SCAN": 0.19, "PBEsol": 0.3, "RPBE": 0.17}, "end_over_start_eV": {"r²SCAN": -0.66, "PBEsol": -0.46, "RPBE": -0.55}, "substitution_energy_eV": {"r²SCAN": 0.01, "PBEsol": 0.04, "RPBE": -0.07}, "binding_to_the_vacancy_eV": {"r²SCAN": -0.25, "PBEsol": -0.18, "RPBE": -0.22}, "activation_over_the_host's_own_atom_eV": {"r²SCAN": -0.35, "PBEsol": -0.35, "RPBE": -0.31}, "barrier_of_the_host's_own_atom_eV": {"r²SCAN": 0.79, "PBEsol": 0.83, "RPBE": 0.7}, "vacancy's_formation_energy_with_no_guest_eV": {"r²SCAN": 2.57, "PBEsol": 2.69, "RPBE": 2.38}, "log10_of_the_hop's_rate_per_s": {"100 °C": {"r²SCAN": 10.3, "PBEsol": 8.8, "RPBE": 10.5, "spread": 1.7}, "400 °C": {"r²SCAN": 11.7, "PBEsol": 10.9, "RPBE": 11.8, "spread": 0.9}}, "in_r²SCAN": {"with_no_vacancy": {"distance_from_the_site_Å": 0.5, "neighbours": {"Si": {"count": 4, "shortest_Å": 2.43, "mean_Å": 2.61}, "Ti": {"count": 7, "shortest_Å": 2.65, "mean_Å": 2.93}}, "charge_e": -1.56, "volume_Å³": 22.3, "moment_μB": 0.0}, "at_the_start": {"neighbours": {"Si": {"count": 5, "shortest_Å": 2.54, "mean_Å": 2.59}, "Ti": {"count": 5, "shortest_Å": 2.75, "mean_Å": 2.94}}, "charge_e": -1.34, "volume_Å³": 22.5, "moment_μB": 0.0, "atoms_near": "Si 1.90 -1.37 0.97; Si -1.10 1.62 1.66; Si -1.77 -1.77 0.69; Si 0.30 -2.50 -0.70; Si 1.89 1.47 -1.09; Ti -0.22 -0.73 2.64; Ti 1.60 1.61 1.56; Ti -1.48 -1.33 -2.15; Ti -2.99 0.64 0.33; Ti -0.12 1.91 -2.59; Si -1.73 2.86 -0.84; Si -2.62 0.95 -2.19"}, "at_the_top": {"neighbours": {"Si": {"count": 3, "shortest_Å": 2.43, "mean_Å": 2.46}, "Ti": {"count": 4, "shortest_Å": 2.77, "mean_Å": 2.93}}, "charge_e": -1.36, "volume_Å³": 24.2, "moment_μB": 0.0, "atoms_near": "Si 1.46 -1.30 1.44; Si 1.57 1.76 -0.72; Si -0.21 -2.45 -0.22; Ti 1.03 1.70 1.92; Ti -1.97 -1.21 -1.67; Si -2.25 -1.71 1.10; Ti -0.74 -0.51 2.92; Ti -0.59 2.12 -2.13; Si -0.11 -0.11 -3.14; Si -1.76 1.78 2.29; Ti -3.38 0.68 0.79"}, "moving_most_across_the_top": "the guest", "at_the_end": {"neighbours": {"Si": {"count": 5, "shortest_Å": 2.44, "mean_Å": 2.56}, "Ti": {"count": 4, "shortest_Å": 2.84, "mean_Å": 2.92}}, "charge_e": -1.29, "volume_Å³": 23.9, "moment_μB": 0.0}, "jump_Å": 2.07, "neighbours_left_behind": 4, "other_atoms_that_moved_over_1_Å": [], "band": [[0.0, 0.0], [0.2, 0.07], [0.7, 0.21], [1.2, 0.01], [1.7, -0.33], [2.0, -0.45], [2.0, -0.52], [2.1, -0.59]], "moved_with_spin": false, "rise_in_the_cell's_pressure_from_start_to_top_GPa": 0.18, "estimated_change_at_a_relaxed_volume_eV": {"barrier": 0.0}}, "notes_on_the_results": {"doubts": ["At the end, the guest lies over 1 Å from its place in the hop of the host's own atom."]}}, {"hop": 2, "cell": 1, "between_sites_of": "Ti", "doubts": ["At the start, the guest lies over 1 Å from its place in the hop of the host's own atom."], "barrier_eV": {"r²SCAN": 0.58, "PBEsol": 0.73, "RPBE": 0.54}, "end_over_start_eV": {"r²SCAN": 0.16, "PBEsol": 0.44, "RPBE": 0.23}, "substitution_energy_eV": {"r²SCAN": 0.35, "PBEsol": 0.23, "RPBE": 0.23}, "binding_to_the_vacancy_eV": {"r²SCAN": 0.57, "PBEsol": 0.63, "RPBE": 0.52}, "activation_over_the_host's_own_atom_eV": {"r²SCAN": -0.69, "PBEsol": -0.39, "RPBE": -0.57}, "barrier_of_the_host's_own_atom_eV": {"r²SCAN": 0.69, "PBEsol": 0.48, "RPBE": 0.59}, "vacancy's_formation_energy_with_no_guest_eV": {"r²SCAN": 2.22, "PBEsol": 2.21, "RPBE": 2.04}, "log10_of_the_hop's_rate_per_s": {"100 °C": {"r²SCAN": 5.1, "PBEsol": 3.0, "RPBE": 5.7, "spread": 2.7}, "400 °C": {"r²SCAN": 8.8, "PBEsol": 7.7, "RPBE": 9.1, "spread": 1.4}}, "in_r²SCAN": {"with_no_vacancy": {"distance_from_the_site_Å": 0.5, "neighbours": {"Si": {"count": 6, "shortest_Å": 2.41, "mean_Å": 2.58}, "Ti": {"count": 5, "shortest_Å": 2.73, "mean_Å": 2.98}}, "charge_e": -1.45, "volume_Å³": 20.7, "moment_μB": 0.0}, "at_the_start": {"neighbours": {"Si": {"count": 6, "shortest_Å": 2.46, "mean_Å": 2.54}, "Ti": {"count": 3, "shortest_Å": 2.93, "mean_Å": 2.94}}, "charge_e": -1.43, "volume_Å³": 21.9, "moment_μB": 0.0, "atoms_near": "Si 1.05 2.09 -0.75; Si -2.05 -1.38 -0.15; Si 0.48 -0.04 -2.44; Si -1.85 1.11 1.31; Si 0.74 -2.21 1.07; Si 1.38 -0.32 2.30; Ti 0.13 -2.49 -1.54; Ti -1.06 -0.91 2.58; Ti 0.43 2.10 2.02; Ti -1.61 3.03 -0.35; Si -1.86 -0.47 -2.92; Si -3.31 1.07 -0.63"}, "at_the_top": {"neighbours": {"Si": {"count": 7, "shortest_Å": 2.41, "mean_Å": 2.56}, "Ti": {"count": 3, "shortest_Å": 2.92, "mean_Å": 3.08}}, "charge_e": -1.53, "volume_Å³": 22.0, "moment_μB": 0.0, "atoms_near": "Si -0.41 2.36 -0.20; Si -1.06 0.06 -2.18; Si 2.00 0.89 -1.15; Si -1.08 -1.86 1.24; Si 2.32 -0.84 0.91; Si 0.01 -0.19 2.69; Si 1.21 -2.41 -0.80; Ti 1.78 1.75 1.53; Ti -1.32 -2.35 -1.21; Ti -1.06 2.16 2.35; Ti 1.00 -1.01 -3.13"}, "moving_most_across_the_top": "Ti, 4.7 Å from the guest", "at_the_end": {"neighbours": {"Si": {"count": 5, "shortest_Å": 2.43, "mean_Å": 2.48}, "Ti": {"count": 5, "shortest_Å": 2.9, "mean_Å": 3.06}}, "charge_e": -1.52, "volume_Å³": 22.6, "moment_μB": 0.0}, "jump_Å": 2.59, "neighbours_left_behind": 6, "other_atoms_that_moved_over_1_Å": ["Si 1.3", "Ti 1.1"], "band": [[0.0, 0.0], [0.0, 0.04], [0.4, 0.4], [0.9, 0.56], [1.2, 0.53], [1.4, 0.54], [1.5, 0.57], [1.6, 0.55], [2.0, 0.47], [2.3, 0.32], [2.6, 0.19]], "moved_with_spin": false, "rise_in_the_cell's_pressure_from_start_to_top_GPa": 0.55, "estimated_change_at_a_relaxed_volume_eV": {"barrier": 0.04}}}, {"hop": 3, "cell": 2, "between_sites_of": "Ti", "barrier_eV": {"r²SCAN": 0.54, "PBEsol": 0.39, "RPBE": 0.44}, "end_over_start_eV": {"r²SCAN": -0.02, "PBEsol": -0.1, "RPBE": 0.01}, "substitution_energy_eV": {"r²SCAN": -0.35, "PBEsol": -0.29, "RPBE": -0.33}, "binding_to_the_vacancy_eV": {"r²SCAN": -0.39, "PBEsol": -0.44, "RPBE": -0.35}, "activation_over_the_host's_own_atom_eV": {"r²SCAN": -0.16, "PBEsol": -0.23, "RPBE": -0.2}, "barrier_of_the_host's_own_atom_eV": {"r²SCAN": 1.09, "PBEsol": 1.05, "RPBE": 1.0}, "vacancy's_formation_energy_with_no_guest_eV": {"r²SCAN": 1.97, "PBEsol": 2.03, "RPBE": 1.84}, "log10_of_the_hop's_rate_per_s": {"100 °C": {"r²SCAN": 5.6, "PBEsol": 7.7, "RPBE": 6.9, "spread": 2.1}, "400 °C": {"r²SCAN": 9.1, "PBEsol": 10.3, "RPBE": 9.8, "spread": 1.2}}, "in_r²SCAN": {"with_no_vacancy": {"distance_from_the_site_Å": 0.4, "neighbours": {"Si": {"count": 4, "shortest_Å": 2.45, "mean_Å": 2.49}, "Ti": {"count": 7, "shortest_Å": 2.84, "mean_Å": 3.0}}, "charge_e": -1.55, "volume_Å³": 22.6, "moment_μB": 0.0}, "at_the_start": {"neighbours": {"Si": {"count": 4, "shortest_Å": 2.44, "mean_Å": 2.46}, "Ti": {"count": 6, "shortest_Å": 2.79, "mean_Å": 3.02}}, "charge_e": -1.5, "volume_Å³": 23.3, "moment_μB": 0.0, "atoms_near": "Si -1.06 1.56 -1.55; Si 2.24 -0.10 -0.97; Si -1.86 1.48 0.71; Si -1.07 -1.70 -1.46; Ti -2.54 -1.02 0.54; Ti 0.38 -0.07 -2.85; Si 2.53 1.04 1.12; Ti 0.43 2.55 1.54; Ti 1.07 -0.09 2.94; Ti 1.40 2.46 -1.34; Ti 1.40 -2.38 -1.58; Si -1.32 -1.24 2.97; Ti 2.98 -1.60 1.09"}, "at_the_top": {"neighbours": {"Si": {"count": 3, "shortest_Å": 2.48, "mean_Å": 2.52}, "Ti": {"count": 5, "shortest_Å": 2.71, "mean_Å": 2.95}}, "charge_e": -1.17, "volume_Å³": 22.6, "moment_μB": 0.0, "cell's_moment_μB": 0.7, "atoms_near": "Si -1.24 -0.96 -1.92; Si 1.95 0.82 -1.31; Si -1.29 -0.31 2.21; Ti -2.71 0.11 -0.14; Ti 1.27 -1.52 -2.05; Ti 1.02 0.86 2.54; Ti 2.86 -0.65 0.67; Si 1.29 -2.72 0.50; Si -1.10 2.33 -1.75; Si 2.43 2.04 0.69; Ti 0.19 0.82 -3.18; Si -2.16 2.52 0.32; Si 1.47 -1.63 2.62"}, "moving_most_across_the_top": "the guest", "at_the_end": {"neighbours": {"Si": {"count": 5, "shortest_Å": 2.37, "mean_Å": 2.45}, "Ti": {"count": 4, "shortest_Å": 2.85, "mean_Å": 3.08}}, "charge_e": -1.73, "volume_Å³": 24.1, "moment_μB": 0.0}, "jump_Å": 2.98, "neighbours_left_behind": 7, "other_atoms_that_moved_over_1_Å": ["Ti 1.0"], "band": [[0.0, 0.0], [0.4, 0.19], [1.1, 0.51], [1.9, 0.3], [2.5, 0.36], [2.8, 0.18], [3.0, -0.1]], "moved_with_spin": false, "rise_in_the_cell's_pressure_from_start_to_top_GPa": -0.29, "estimated_change_at_a_relaxed_volume_eV": {"barrier": -0.01}}}, {"hop": 4, "cell": 3, "between_sites_of": "Ti", "doubts": ["Some of these results are doubtful; see the notes after them."], "barrier_eV": {"r²SCAN": 1.25, "PBEsol": 1.29, "RPBE": 1.06}, "end_over_start_eV": {"r²SCAN": 0.16, "PBEsol": 0.15, "RPBE": 0.12}, "binding_to_the_vacancy_eV": {"r²SCAN": 0.42, "PBEsol": 0.43, "RPBE": 0.33}, "activation_over_the_host's_own_atom_eV": {"r²SCAN": -0.25, "PBEsol": -0.32, "RPBE": -0.3}, "barrier_of_the_host's_own_atom_eV": {"r²SCAN": 1.08, "PBEsol": 1.18, "RPBE": 1.02}, "vacancy's_formation_energy_with_no_guest_eV": {"r²SCAN": 2.47, "PBEsol": 2.56, "RPBE": 2.29}, "log10_of_the_hop's_rate_per_s": {"100 °C": {"r²SCAN": -4.0, "PBEsol": -4.5, "RPBE": -1.4, "spread": 3.1}, "400 °C": {"r²SCAN": 3.8, "PBEsol": 3.5, "RPBE": 5.2, "spread": 1.7}}, "in_r²SCAN": {"with_no_vacancy": {"distance_from_the_site_Å": 0.8, "neighbours": {"Si": {"count": 5, "shortest_Å": 2.45, "mean_Å": 2.51}, "Ti": {"count": 5, "shortest_Å": 2.97, "mean_Å": 3.1}}, "charge_e": -1.44, "volume_Å³": 23.2, "moment_μB": 0.0}, "at_the_start": {"neighbours": {"Si": {"count": 5, "shortest_Å": 2.45, "mean_Å": 2.48}, "Ti": {"count": 5, "shortest_Å": 2.66, "mean_Å": 3.01}}, "charge_e": -1.76, "volume_Å³": 23.2, "moment_μB": 0.0, "atoms_near": "Si 0.98 1.15 1.92; Si -0.06 -0.25 -2.46; Si 0.57 2.38 -0.35; Si 1.60 -1.59 -1.06; Si -2.09 -0.67 -1.26; Ti -1.68 0.23 2.05; Ti 2.71 -0.61 1.14; Si -1.76 -2.42 0.30; Ti 2.30 0.94 -1.77; Ti -2.17 2.00 -1.02; Ti 0.55 -2.95 1.20"}, "at_the_top": {"neighbours": {"Si": {"count": 3, "shortest_Å": 2.35, "mean_Å": 2.43}, "Ti": {"count": 4, "shortest_Å": 2.7, "mean_Å": 2.8}}, "charge_e": -1.59, "volume_Å³": 24.1, "moment_μB": 0.0, "atoms_near": "Si 1.57 0.58 -1.65; Si 1.24 -1.51 1.43; Si -0.66 2.18 1.06; Ti -2.06 -0.08 -1.73; Ti -1.35 -2.27 0.86; Ti -0.57 2.34 -1.56; Ti 1.65 2.34 0.30; Si -2.73 1.79 0.05; Si 2.15 0.89 2.37; Si -1.30 0.76 3.08; Si -3.33 -0.64 0.62; Ti 3.43 0.15 0.37; Si 0.28 -2.21 -2.79"}, "moving_most_across_the_top": "the guest", "at_the_end": {"neighbours": {"Si": {"count": 6, "shortest_Å": 2.53, "mean_Å": 2.6}, "Ti": {"count": 5, "shortest_Å": 2.75, "mean_Å": 3.06}}, "charge_e": -1.25, "volume_Å³": 22.1, "moment_μB": 0.0}, "jump_Å": 3.16, "neighbours_left_behind": 6, "other_atoms_that_moved_over_1_Å": [], "band": [[0.0, 0.0], [0.3, 0.03], [0.6, 0.18], [1.1, 0.53], [1.5, 0.47], [1.7, 0.65], [1.9, 0.89], [2.2, 1.26], [2.6, 0.57], [2.8, 0.24], [3.2, 0.13]], "band's_warnings": ["neb_end_point"], "moved_with_spin": false, "rise_in_the_cell's_pressure_from_start_to_top_GPa": 0.75, "estimated_change_at_a_relaxed_volume_eV": {"barrier": -0.01}}, "notes_on_the_results": {"doubts": ["At the start, a host atom lies over 1 Å from its place in the hop of the host's own atom.", "At the end, a host atom lies over 1 Å from its place in the hop of the host's own atom."]}}], "run_times": ["r²SCAN relaxations and elastic bands in our DFT code, for a hop into a vacancy, 4 runs (107 atoms): 23 to 32 s each on one H200.", "searches for lower electronic states, and single points in r²SCAN, PBEsol and RPBE, in our DFT code, 7 runs (107 to 108 atoms): 1,001 to 4,330 s each on 16 vCPUs (AMD EPYC, Intel Xeon).", "a search for paths on the learned potential PET-MAD-S 1.6, 4 runs (107 atoms): 550 to 897 s each on 4 vCPUs (AMD EPYC).", "r²SCAN relaxations and elastic bands in our DFT code, for a hop into a vacancy, 4 runs (107 atoms): 30 to 61 s each on one H100.", "searches for lower electronic states, and single points in r²SCAN, PBEsol and RPBE, in our DFT code, 8 runs (107 to 108 atoms): 36 to 161 s each on one H100.", "r²SCAN relaxations in our DFT code, of a guest on the host's site, 4 runs (108 atoms): 198 to 331 s each on 8 vCPUs (AMD EPYC, Intel Xeon).", "r²SCAN relaxation of an element's crystal in our DFT code, 2 runs (1 to 2 atoms): 10 to 26 s each on 8 vCPUs (AMD EPYC).", "PBEsol relaxation of an element's crystal in our DFT code, 2 runs (1 to 2 atoms): 7 to 22 s each on 8 vCPUs (AMD EPYC).", "RPBE relaxation of an element's crystal in our DFT code, 2 runs (1 to 2 atoms): 7 to 21 s each on 8 vCPUs (AMD EPYC)."]}